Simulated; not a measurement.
{"formula": "C2H5LiO2", "space_group": "Pbca", "property": "electric field gradients and quadrupole couplings", "method": {"name": "r²SCAN+rVV10", "program": "dft", "known_error": "In our tests on 74 crystals, 83 quadrupole couplings of various elements lay typically 10% from the measured ones, and within 25% four times in five, though small ones can be far off."}, "notes": ["The gradients are for atoms at rest. Vzz is the tensor's principal value of largest size. A coupling is the size of eQVzz/h, for the isotope's tabulated quadrupole moment Q (Stone, IAEA, INDC(NDS)-0833, 2021). A site's number counts its element's sites in the structure's order.", "Our tests had no ²H. Where water or a CH₃, NH₃ or NH₄ group turns, a measured coupling is an average, and can be far smaller.", "The remaining notes are on the crystal's structure and ground state.", "The gap in r²SCAN+rVV10 is typically 20 to 30% too narrow, by our tests."], "values": {"sites": {"Li": {"Vzz_1e21_V_per_m2": -0.183, "asymmetry": 0.63, "Vzz_axis": "at 16° to its shortest bond (to O)", "isotope": "7Li", "quadrupole_coupling_size_MHz": 0.177, "highest_NQR_line_MHz": 0.094}, "H1": {"Vzz_1e21_V_per_m2": 2.64, "asymmetry": 0.06, "isotope": "2H", "quadrupole_coupling_size_MHz": 0.182, "highest_NQR_line_MHz": 0.14}, "H2": {"Vzz_1e21_V_per_m2": 2.6, "asymmetry": 0.06, "isotope": "2H", "quadrupole_coupling_size_MHz": 0.18, "highest_NQR_line_MHz": 0.137}, "H3": {"Vzz_1e21_V_per_m2": 1.0, "asymmetry": 0.37, "isotope": "2H", "quadrupole_coupling_size_MHz": 0.069, "highest_NQR_line_MHz": 0.058}, "H4": {"Vzz_1e21_V_per_m2": 2.64, "asymmetry": 0.07, "isotope": "2H", "quadrupole_coupling_size_MHz": 0.182, "highest_NQR_line_MHz": 0.14}, "H5": {"Vzz_1e21_V_per_m2": 2.57, "asymmetry": 0.06, "isotope": "2H", "quadrupole_coupling_size_MHz": 0.178, "highest_NQR_line_MHz": 0.136}, "C1": {"Vzz_1e21_V_per_m2": 2.56, "asymmetry": 0.13}, "C2": {"Vzz_1e21_V_per_m2": 3.57, "asymmetry": 0.06}, "O1": {"Vzz_1e21_V_per_m2": 16.4, "asymmetry": 0.23, "isotope": "17O", "quadrupole_coupling_size_MHz": 10.2, "highest_NQR_line_MHz": 3.02}, "O2": {"Vzz_1e21_V_per_m2": 15.2, "asymmetry": 0.71, "isotope": "17O", "quadrupole_coupling_size_MHz": 9.42, "highest_NQR_line_MHz": 2.61}}}, "structure": {"cell": {"a": 5.013, "b": 7.895, "c": 15.76}, "sites": [["Li", "8c", 0.1274, 0.1411, 0.0136], ["H", "8c", 0.0788, 0.5204, 0.2925], ["H", "8c", 0.1268, 0.7353, 0.1972], ["H", "8c", 0.1628, 0.1065, 0.4222], ["H", "8c", 0.1917, 0.6327, 0.8319], ["H", "8c", 0.2127, 0.1132, 0.6316], ["C", "8c", 0.1023, 0.6874, 0.6393], ["C", "8c", 0.1244, 0.063, 0.8466], ["O", "8c", 0.0571, 0.7123, 0.0671], ["O", "8c", 0.1584, 0.5319, 0.4225]], "relaxed_in": "r²SCAN+rVV10", "starting_structure": "a measured one from the Crystallography Open Database"}, "ground_state": {"method": "r²SCAN+rVV10", "program": "dft", "energy_above_hull_meV_per_atom": 166, "magnetic_order": "none"}, "run_times": {"this_property": ["r²SCAN+rVV10 single point with electric field gradients (80 atoms, 64 k-points): 23 s on 16 vCPUs (AMD EPYC)."]}}